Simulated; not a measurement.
{"formula": "AlPoBr", "space_group": "P2_1/c", "property": "refractive index and optical absorption", "method": {"name": "r²SCAN+rVV10 by independent particles, moved to HSE06's gap, without excitons, local fields, phonons or spin–orbit coupling", "program": "dft", "known_error": "In our tests on 54 crystals with direct gaps over 1.2 eV, it missed the refractive index measured below the gap by 3% on average, while Abbe numbers were about a quarter too high, and absorption near the edge was often only half the measured."}, "notes": ["Local fields would lower the index and the absorption most for light polarised perpendicular to its layers. In our tests on four layered semiconductors, that index less the one within the layers was 0.2 to 0.6 too high, so a large birefringence may be half the real one, and a small one many times too small or of the wrong sign. If p, d or f levels of Po form a band edge, spin–orbit coupling mixes them, which can shrink the spread between polarisations.", "The onsets share the error of HSE06's gap. We have no test against measurement on compounds of Po or At, and in our tests on 56 of Tl, Pb or Bi, HSE06 without spin–orbit coupling missed the measured gap by 0.5 eV on average, and was usually too wide.", "The remaining notes are on the crystal's structure and ground state.", "Rough estimates, from structures that learned potentials relaxed, put some other structures of this formula higher, and DFT didn't calculate them.", "Nearly all the compounds of Po from which the hull is built are copies of like elements' compounds, so a missing competing phase is likelier than usual.", "Without spin–orbit coupling, the gap in r²SCAN+rVV10 of a compound of Pb, Bi or Po can be far wider than the real one, as it is in PbTe and Bi₂Te₃.", "With spin–orbit coupling a gap in r²SCAN+rVV10 is usually too narrow, so it needn't be nearer the real one than the gap without."], "caution": "Some of these results are doubtful; see the notes after them.", "structure": {"cell": {"a": 7.622, "b": 7.354, "c": 8.114, "beta": 117.25}, "sites": [["Al", "4e", 0.0502, 0.1973, 0.4092], ["Po", "4e", 0.1928, 0.6492, 0.9258], ["Br", "4e", 0.328, 0.1337, 0.0868]], "relaxed_in": "r²SCAN+rVV10", "starting_structure": "a guess, made by putting other elements into another crystal's structure, with its cell estimated from like compounds, by learned potentials and a fit to DFT's volumes"}, "values": {"refractive_index_at_long_wavelengths": 2.37, "electronic_permittivity": 5.64, "refractive_index_at_589_nm": 2.55, "refractive_index_at_589_nm_by_polarisation": {"nearly perpendicular to the bc plane": 2.39, "along b": 2.6, "at 6° from c": 2.65}, "birefringence_at_long_wavelengths": 0.174, "birefringence_at_589_nm": 0.26, "abbe_number": 10, "onset_of_direct_absorption_at_1_per_μm_eV": 3.14, "onset_above_band_gap_eV": 0.08, "onset_of_direct_absorption_at_10_per_μm_eV": 3.52, "direct_absorption_at_589_nm_per_μm": 0, "efficiency_of_an_ideal_solar_cell_0.5_μm_thick_by_direct_absorption_percent": 3.2}, "ground_state": {"method": "r²SCAN+rVV10", "program": "dft", "energy_above_hull_meV_per_atom": 0, "magnetic_order": "none"}, "notes_on_the_results": {"notes": ["Every transition is moved up by 0.31 eV, which makes the least direct gap 3.06 eV, as in HSE06. That is also its band gap.", "The transition across r²SCAN+rVV10's least direct gap, at Γ, is allowed: its Kane energy 2|p|²/m is 4.54 eV, as a mean over polarisations. That is summed over the 2 transitions within about 0.03 eV of the lowest.", "Some polarisation reaches 1 per μm at 3.06 eV, and at 3.40 eV all of them do, a spread of 0.34 eV. The first polarisation lies at 25° from c and the last at 47° from a, 85° apart.", "Up to 10 eV, the mean ε₂, smoothed by 0.1 eV, has peaks of 8.8 at 4.2 eV and 9.0 at 6.6 eV.", "Sunlight (AM1.5G) offers 1.6 mA/cm² above the band gap of 3.06 eV, of which a film 500 nm thick on a mirror, with no reflection at its front, absorbs 1.3. With only the radiative loss of a perfect absorber with that gap, a film's efficiency would be 3.2%.", "Spin–orbit coupling, which is left out, narrows the least direct gap by 0.59 eV, and may move the onsets by as much. The Abbe number would be lower, with the edge so near to blue light. A solar cell's efficiency could be far from this one."]}, "run_times": {"this_property": ["HSE06 single point with band energies (12 atoms, 3×3×3 k-mesh, bands at 8 k-points): 57 s on 16 vCPUs (Intel Xeon).", "r²SCAN+rVV10 single point with independent-particle optics, 2 runs (12 atoms, 48 k-points): 55 s (1 k-point for the optics, 29 empty bands) and 14 min (70 empty bands, k·p interpolation between the k-points) on 4 vCPUs (Intel Xeon).", "Together these used 74 vCPU-minutes."]}}